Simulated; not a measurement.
{"formula": "Na3NbBr7", "space_group": "Cm", "property": "band gap", "method": {"name": "HSE06, without phonons or spin–orbit coupling", "program": "dft", "known_error": "In our one test on a magnet of a 4d or 5d metal HSE06's gap was about 2 eV wider than the measured one, and in 44 magnetic insulators of 3d metals it missed by 0.7 eV on average."}, "notes": ["Whether the gap is direct is judged in the zone of the magnetic cell, which is twice as large as the crystal's primitive cell and folds its bands.", "An atomic sphere holds only a third to three quarters of a 4d or 5d ion's spin.", "The remaining notes are on the crystal's structure and ground state.", "r²SCAN+rVV10 can choose the wrong magnetic order, or give one to a crystal that really has none."], "caution": "The crystal's structure or ground state is in some doubt; see the notes after the results.", "values": {"band_gap_eV": 1.54, "gap_type": "indirect", "least_direct_gap_eV": 1.64, "sizes_of_the_largest_moments_within_atomic_spheres_μB": {"Nb": 0.7}}, "structure": {"cell": {"a": 11.714, "b": 8.87, "c": 7.043, "beta": 94.53}, "sites": [["Na", "2a", 0, 0, 0], ["Na", "4b", 0.1814, 0.2699, 0.4773], ["Nb", "2a", 0.6744, 0, 0.9821], ["Br", "2a", 0.0816, 0, 0.3795], ["Br", "2a", 0.5446, 0, 0.2623], ["Br", "2a", 0.8091, 0, 0.6934], ["Br", "4b", 0.0467, 0.296, 0.8084], ["Br", "4b", 0.3028, 0.2924, 0.1324]], "relaxed_in": "r²SCAN+rVV10", "starting_structure": "a calculated one from the Alexandria database"}, "ground_state": {"method": "r²SCAN+rVV10", "program": "dft", "energy_above_hull_meV_per_atom": 93, "band_gap_eV": 0.47, "magnetic_order": "antiferromagnetic", "kind_of_order_is_decided_in_this_method": false}, "notes_on_the_results": {"notes": ["The remaining notes are on the crystal's structure and ground state.", "The magnetic order is undecided, since the lowest states are too close to rank with confidence. The spins lie 7.0 Å or more apart and hardly couple, so they would be paramagnetic at all but the lowest temperatures.", "The gap depends on the order: in r²SCAN+rVV10 and on the same k-points, another state, with a net moment of 1.0 μB per formula unit, has a gap that is 0.14 eV narrower."]}, "run_times": {"this_property": ["HSE06 single point with band energies (22 atoms, 16 k-points, bands at 3 k-points, spin-polarised): 38 s on 32 vCPUs (AMD EPYC)."]}}